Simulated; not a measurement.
{"formula": "Rb3NpO4(OH)2·H2O", "space_group": "P2_1/c", "property": "surface energy and band edges", "of": {"face": "(0 0 1)", "termination": "Rb, with O at 0.20 Å beneath it as cut"}, "method": {"name": "r²SCAN on a slab, with HSE06 for the band edges that are marked so", "program": "dft", "known_error": "In our tests on ten faces, ionisation energies were on average 0.4 eV off in HSE06 and 0.8 in r²SCAN, and up to 1.1 and 1.7 too low (MgO), and seven faces' affinities 0.3 and 0.4 eV off on average, and up to 0.9 and 1.2; the surface energy is untested."}, "notes": ["The band edges are the crystal's own, and leave out the face's states in the gap.", "The cut parts a slightly buckled plane of atoms, and a face that ends in the whole plane can have very different values.", "The slab is bare and stoichiometric. A learned potential (PET-OMat) chose its cut and starting positions, from which r²SCAN relaxed it, with its middle held. A reconstruction may have been missed.", "The remaining notes are on the crystal's structure and ground state.", "Where empty 5f levels set the gap, that in r²SCAN can be far narrower than a hybrid functional's, and we haven't tested it against measurement.", "With spin–orbit coupling a gap in r²SCAN is usually too narrow, so it needn't be nearer the real one than the gap without."], "caution": "The crystal's structure or ground state is in some doubt; see the notes after the results.", "structure": {"cell": {"a": 6.446, "b": 11.266, "c": 13.562, "beta": 116.89}, "sites": [["Rb", "4e", 0.0098, 0.2196, 0.2432], ["Rb", "4e", 0.2602, 0.6222, 0.0534], ["Rb", "4e", 0.4607, 0.54, 0.6324], ["Np", "4e", 0.3719, 0.2058, 0.592], ["O", "4e", 0.0482, 0.1652, 0.0098], ["O", "4e", 0.0591, 0.0197, 0.8615], ["O", "4e", 0.1991, 0.1096, 0.6418], ["O", "4e", 0.2593, 0.1162, 0.4588], ["O", "4e", 0.3131, 0.5739, 0.8244], ["O", "4e", 0.4578, 0.6967, 0.4581], ["O", "4e", 0.4904, 0.2089, 0.227], ["H", "4e", 0.0132, 0.1111, 0.0559], ["H", "4e", 0.0816, 0.5409, 0.7084], ["H", "4e", 0.0594, 0.0776, 0.9181], ["H", "4e", 0.2967, 0.513, 0.871]], "relaxed_in": "r²SCAN", "starting_structure": "a calculated one from the Materials Project", "slab": {"atoms": 120, "thickness_A": 24.2, "surface_cell": {"a": 6.45, "b": 11.27, "gamma": 90.0}}}, "values": {"surface_energy_J_per_m2": 0.32, "ionisation_energy_eV": 4.92, "electron_affinity_eV": 3.16, "ionisation_energy_hse06_eV": 5.85, "electron_affinity_hse06_eV": 2.17, "gap_at_face_eV": 1.45, "filled_surface_states_above_valence_top_eV": 0.31, "tensile_surface_stress_averaged_over_directions_N_per_m": 0.1, "outer_atoms_move_out_from_slab_middle_A": {"Rb": -0.03}}, "ground_state": {"method": "r²SCAN", "program": "dft", "energy_above_hull_meV_per_atom": 0, "magnetic_order": "none"}, "notes_on_the_results": {"notes": ["The band edges in HSE06 rest on its gap for the crystal, of 3.68 eV. Spin–orbit coupling, which is left out, may narrow this gap, as it does those of UO₃'s forms by 0.4 to 1.0 eV (Wei et al., 2025). Without it, HSE06's gaps for four of those are 0.3 to 1.3 eV wider than the measured ones.", "The cut breaks 13.8 Rb–O (2.84 to 3.35 Å) bonds per nm², besides 2.8 Rb–O (3.29 Å) contacts and 2.8 H···O (1.65 Å) hydrogen bonds, for the two new faces together.", "The values leave out spin–orbit coupling, which takes the crystal's gap from 1.76 to 1.46 eV, and can move both band edges.", "The remaining notes are on the crystal's structure and ground state.", "The ground state's band edges weren't searched for again with spin–orbit coupling, so its gap with that may be too wide."]}, "run_times": {"this_property": ["The learned potential PET-OMat, first guess at the structure, which DFT may not use (60 atoms): 17 s on 4 vCPUs (AMD EPYC).", "The learned potential PET-OMat, screening and relaxations of candidate slabs, 4 runs: from 3.2 min (at most 128 atoms, 1 face) to 18 min (at most 200 atoms, 4 faces) on 16 vCPUs, summing to 40 min.", "r²SCAN relaxation in a fixed cell, 6 runs (cell with vacuum): from 5.3 min (60 atoms, 6 k-points, 7 steps) to 49 min (180 atoms, 3 k-points, 6 steps) on 16 vCPUs (Intel Xeon), summing to 1.9 h.", "r²SCAN single point, 12 runs: from 18 s (60 atoms, 2 k-points, cell with vacuum) to 23 min (180 atoms, 8 k-points, cell with vacuum) on 16 vCPUs (Intel Xeon), summing to 44 min.", "r²SCAN single point with band energies, 5 runs: from 25 s (60 atoms, 8 k-points, bands at 1 k-point) to 24 min (180 atoms, 8 k-points, bands at 17 k-points, cell with vacuum) on 16 vCPUs (Intel Xeon), summing to 48 min.", "HSE06 single point with band energies (60 atoms, 8 k-points, bands at 1 k-point): 3.9 min on 32 vCPUs (Intel Xeon).", "HSE06 single point, 2 runs (60 atoms, cell with vacuum): 4.6 min (2 k-points) and 41 min (4 k-points) on 16 vCPUs (Intel Xeon).", "HSE06 single point (120 atoms, 2 k-points, cell with vacuum): 91 min on 32 vCPUs (Intel Xeon).", "Together these used 128 vCPU-hours.", "These runs were for 3 cuts of its faces together."]}}